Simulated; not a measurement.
{"formula": "KBaFeF6", "space_group": "P312", "property": "band gap", "method": {"name": "HSE06, without phonons or spin–orbit coupling", "program": "dft", "known_error": "In our tests on 44 magnetic insulators of 3d metals, HSE06 missed the measured gap, mostly an edge of absorption, by 0.7 eV on average, and was usually too wide."}, "notes": ["Whether the gap is direct is judged in the zone of the magnetic cell, which is twice as large as the crystal's primitive cell and folds its bands.", "Excitations within a partly filled d shell can absorb light far below this gap.", "The remaining notes are on the crystal's structure and ground state.", "r²SCAN+U can choose the wrong magnetic order, or give one to a crystal that really has none."], "caution": "The crystal's structure or ground state is in some doubt; see the notes after the results.", "structure": {"cell": {"a": 5.998, "c": 5.22}, "sites": [["K", "1a", 0, 0, 0], ["Ba", "1d", "1/3", "2/3", 0.5], ["Fe", "1e", "2/3", "1/3", 0], ["F", "6l", 0.4083, 0.0579, 0.7864]], "relaxed_in": "r²SCAN+U (U = 2.5 eV on Fe)", "starting_structure": "a calculated one from the Alexandria database"}, "values": {"band_gap_eV": 5.46, "gap_type": "direct", "least_direct_gap_eV": 5.46, "sizes_of_the_largest_moments_within_atomic_spheres_μB": {"Fe": 4.14}}, "ground_state": {"method": "r²SCAN+U", "program": "dft", "energy_above_hull_meV_per_atom": 70, "band_gap_eV": 4.12, "magnetic_order": "antiferromagnetic", "kind_of_order_is_decided_in_this_method": false}, "notes_on_the_results": {"notes": ["The remaining notes are on the crystal's structure and ground state.", "The magnetic order is undecided, since the lowest states are too close to rank with confidence.", "The gap depends on the order: in r²SCAN+U and on the same k-points, another state, with a net moment of 5.0 μB per formula unit, has a gap that is 0.13 eV narrower."]}, "run_times": {"this_property": ["HSE06 single point with band energies (18 atoms, 32 k-points, bands at 2 k-points, spin-polarised): 50 s on 16 vCPUs (AMD EPYC)."]}}